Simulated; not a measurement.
{"formula": "MgTa2O6", "space_group": "P4_2/mnm", "property": "quasiparticle band gap", "method": {"name": "G₀W₀ from r²SCAN, without phonons or spin–orbit coupling, but for the values that name the coupling", "program": "dft", "known_error": "In our tests on 47 oxides of early transition metals, G₀W₀ from r²SCAN was nearly always too wide: by 0.3 eV on average against ten band gaps, and by 1.2 against 37 edges of absorption. With Ti, V or Cr that is probably partly because our basis is incomplete."}, "notes": ["For the gap with spin–orbit coupling, each band edge is moved as the coupling moves it in r²SCAN.", "Excitons absorb light below this gap: by some tens of meV in a covalent semiconductor, by up to several tenths of an eV in an oxide, and by 1 to 4 eV where molecular ions or separate groups, such as NO₂⁻ or VO₄³⁻, hold them.", "The DFT code gives the quasiparticle levels, and our own scripts extrapolate them in plane waves and k-points and interpolate them onto a denser mesh of k-points.", "Coordinates of k are in the reciprocal axes of the conventional cell.", "The remaining notes are on the crystal's structure and ground state.", "A real form can lie above another if it is made at high pressure or temperature. DFT can also misrank two forms, as r²SCAN puts rutile above anatase, and hcp Co above bcc."], "caution": "Some of these results are doubtful; see the notes after them.", "values": {"band_gap_eV": 4.8, "gap_type": "indirect, but nearly direct", "valence_top_at": "Γ", "conduction_bottom_at": "near k = (0.2, 0, 0)", "least_direct_gap_eV": 4.85, "least_direct_gap_at": "Γ", "numerical_error_eV": 0.08, "quasiparticle_weight_at_valence_top": 0.76, "quasiparticle_weight_at_conduction_bottom": 0.8, "gap_between_the_same_states_in_r²SCAN_eV": 3.4, "gap_between_the_same_states_with_bare_exchange_eV": 13.6, "band_gap_with_spin_orbit_eV": 4.79, "least_direct_gap_with_spin_orbit_eV": 4.85}, "measured": ["Measured: band gap 4.28 eV (absorption edge in optical transmission).", "Measured: optical gap 4.28 eV (at an unstated temperature, from the absorption edge in transmission, on a single crystal)."], "structure": {"cell": {"a": 4.724, "c": 9.191}, "sites": [["Mg", "2a", 0, 0, 0], ["Ta", "4e", 0, 0, 0.3322], ["O", "4f", 0.3106, 0.3106, 0], ["O", "8j", 0.2977, 0.2977, 0.3244]], "relaxed_in": "r²SCAN", "starting_structure": "a measured one from the Crystallography Open Database"}, "ground_state": {"method": "r²SCAN", "program": "dft", "energy_above_hull_meV_per_atom": 6, "band_gap_eV": 3.4, "band_gap_with_spin_orbit_eV": 3.39, "magnetic_order": "none"}, "notes_on_the_results": {"notes": ["At their nearest, the two edges' k-points lie 0.27 Å⁻¹ apart.", "Other k-points, in another valley or along a flat band, lie so near an edge in energy that whether the gap is direct is too close to tell.", "On 32 k-points, with the screening and the empty bands cut off at 100 eV, G₀W₀'s gap is an unconverged 4.45 eV. Extrapolating the mesh, from 18 and 32 points, changes that by 0.00 eV. Extrapolating the basis, by runs with harder PAW files and cutoffs of up to 260 eV on a coarser mesh, and by a remainder that is fitted to higher cutoffs in small cells, changes it by +0.35 eV. An edge lies between the mesh's points, where the correction is interpolated. The numerical error is about ±0.08 eV, mostly from the basis.", "Spin–orbit coupling changes r²SCAN's gap by under 0.02 eV.", "The remaining notes are on the crystal's structure and ground state.", "The crystal lies 6 meV per atom above another structure of this formula, one built by analogy with a form of CdTa₂O₆, in space group Pbcn."]}, "run_times": {"this_property": ["G₀W₀@r²SCAN quasiparticle energies with their ground state, 5 runs (18 atoms): from 1.7 min (4 k-points, 538 bands, 100 eV screening cutoff) to 23 min (32 k-points, 538 bands, 100 eV screening cutoff) on 4 vCPUs (Intel Xeon), summing to 48 min.", "G₀W₀@r²SCAN quasiparticle energies with their ground state (18 atoms, 4 k-points, 2,053 bands, 260 eV screening cutoff): 5.4 min on 16 vCPUs (AMD EPYC).", "r²SCAN single point with band energies, 2 runs (18 atoms, 75 k-points): 12 s (bands at 2 k-points) and 17 s (bands at 8 k-points) on 4 vCPUs (Intel Xeon).", "r²SCAN+SOC single point with band energies (18 atoms, 75 k-points, with a search for the band edges): 2.2 min on 16 vCPUs (AMD EPYC).", "Together these used 5.2 vCPU-hours."]}}